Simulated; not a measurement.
{"formula": "LiCdPuO5", "space_group": "C2/c", "property": "magnetic ground state among collinear orders", "method": {"name": "r²SCAN+U (U = 1 eV on Pu)", "program": "dft", "known_error": "Our tests don't give its error for the magnetic order of a compound of Np or Pu, and it can choose the wrong order, or give one to a crystal that really has none."}, "notes": ["The moments are spins alone, and a site's is that within a sphere whose radius is about 0.4 of its atom's shortest bond.", "A label such as O2 counts that element's sites, in the structure's order.", "The values with spin–orbit coupling rest on a further run, with no atom moved and the spins started along c. All the others leave it out. A small change in an actinide's spin doesn't show that the coupling matters little.", "The moments on plutonium are the spins alone, without the orbital moment, which opposes the spin and is usually as large or larger. The real moments on plutonium, and their order, may be quite different, or they may vanish.", "With spin–orbit coupling a gap in r²SCAN+U is usually too narrow, so it needn't be nearer the real one than the gap without."], "caution": "Some of these results are doubtful; see the notes after them.", "structure": {"cell": {"a": 6.485, "b": 9.843, "c": 7.645, "beta": 111.84}, "sites": [["Li", "4e", 0, 0.0421, 0.25], ["Cd", "4e", 0, 0.4436, 0.25], ["Pu", "4c", 0.25, 0.25, 0], ["O", "4e", 0, 0.6709, 0.25], ["O", "8f", 0.0341, 0.1792, 0.0723], ["O", "8f", 0.2372, 0.4325, 0.1256]], "relaxed_in": "r²SCAN+U (U = 1 eV on Pu)", "starting_structure": "a calculated one from the Alexandria database"}, "values": {"magnetic_order": "antiferromagnetic", "kind_of_order_is_decided_in_this_method": true, "net_moment_μB_per_formula_unit": 0.0, "site_moments_μB": {"Pu": [1.09, -1.09], "O2": [0.05, -0.05], "O3": [0.08, -0.08]}, "with_spin_orbit": {"sizes_of_spin_moments_μB": {"Pu": 1.0}}, "without_it_on_the_same_k_points": {"sizes_of_spin_moments_μB": {"Pu": 1.09}}, "list_of_orders": [{"order": "the ground state's order (spins opposed in all of the Pu–Pu pairs at 3.99 Å, all at 5.86 Å and all at 5.89 Å)", "energy_meV_per_magnetic_atom": -3.5}, {"order": "spins opposed in all of the Pu–Pu pairs at 3.99 Å, none at 5.86 Å and half at 5.89 Å", "energy_meV_per_magnetic_atom": -3.2}, {"order": "spins opposed in all of the Pu–Pu pairs at 3.99 Å, all at 5.86 Å and none at 5.89 Å", "energy_meV_per_magnetic_atom": -3.1}, {"order": "spins opposed in half of the Pu–Pu pairs at 3.99 Å, half at 5.86 Å and all at 5.89 Å", "energy_meV_per_magnetic_atom": -2.0}, {"order": "parallel spins", "energy_meV_per_magnetic_atom": 0}]}, "ground_state": {"method": "r²SCAN+U", "program": "dft", "energy_above_hull_meV_per_atom": 115}, "notes_on_the_results": {"notes": ["By their coarse meshes of k-points, the list's energies can be several meV off.", "Spins are opposed in all of the Pu–Pu pairs at 3.99 Å. The spins form alternating (100) layers, 3.0 Å apart.", "This is the lowest state found from nine collinear starts. The list's distances and energies, per Pu, are from rougher runs with fewer k-points, on the structure relaxed from parallel spins. With the full k-points, and relaxed only where that promised a gain, this state lies 3.5 meV per Pu below parallel spins. Relaxing this order promised next to no gain, so its structure is the one to which the parallel start relaxed. The list leaves out further states, from −1.5 up.", "The electrons with a U may settle in several states, and this is the lowest that a search found in this cell.", "The ground state's band edges weren't searched for again with spin–orbit coupling, so its gap with that may be too wide."]}}